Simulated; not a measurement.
{"formula": "Sr8RhSi2O14", "space_group": "C2", "property": "lattice thermal conductivity", "of": {"temperature_K": 300}, "method": {"name": "the phonons' Boltzmann equation with three-phonon, four-phonon and isotope scattering but none by spins, and wave-like tunnelling between branches, on forces from r²SCAN", "program": "The DFT code, phono3py 4.13 and FourPhonon 1.3, with our own scripts for the force constants", "known_error": "In our test of r²SCAN near 300 K on 7 crystals with such strongly damped phonons, it was typically a factor of 1.4 from the measured value, and mostly too low. None of those was a metal or a magnet, or held hydrogen."}, "notes": ["The crystal is taken as perfectly ordered, and any mixing of its elements on one kind of site, as in a solid solution, would usually lower the conductivity, and greatly if their masses differ widely.", "The conductivity is a mean over directions, for the perfect lattice as it is at 0 K, whether or not that survives to this temperature.", "The force constants were fitted to the forces in 70 randomly displaced supercells, with Born charges found by perturbation theory with PBEsol+U, on the crystal as relaxed in that, with a U of 3.5 eV on Rh.", "The strongest bonds set the cubic forces' share, which says little of a loosely held atom.", "The carriers' medians are weighted by the heat that each mode carries, and that of the free path needn't be the product of the other two. These medians follow whichever modes still carry the heat, so more scattering can raise them.", "Branches are counted from the lowest at each wavevector.", "The phonons' mesh has 210 wavevectors, and a listed mode's share of the heat is that of all its equivalent wavevectors together. The modes nearest Γ also stand for the longer waves that the mesh misses, so their shares, and those of the lowest frequencies, depend on the mesh. The four-phonon rates are sampled at random, so the lifetime and share of a mode that is scattered mostly that way can be far off.", "Tunnelling between branches is in the conductivity, and is left out of the shares of the heat and of the medians.", "An element's sites are numbered in the order in which the structure lists them.", "The heat capacity and the diffusivity too are the vibrations' alone.", "Wavevectors q are in the reciprocal axes of the conventional cell.", "The remaining notes are on the crystal's structure and ground state.", "r²SCAN can choose the wrong magnetic order, or give one to a crystal that really has none."], "caution": "Some of these results are doubtful; see the notes after them.", "values": {"conductivity_W_per_m_K": 0.98, "conductivity_by_axis_W_per_m_K": {"a": 1.1, "b": 1.0, "c": 0.87}, "isotopically_pure_conductivity_W_per_m_K": 0.99, "conductivity_in_100_nm_grains_W_per_m_K": 0.93, "conductivity_by_axis_within_one_100_nm_grain_W_per_m_K": {"a": 0.97, "b": 0.98, "c": 0.85}, "frequency_below_which_heat_is_carried_in_100_nm_grains_cm-1": {"50%": 59, "90%": 492}, "percent_of_heat_by_the_lowest_three_branches_in_100_nm_grains": 53, "lattice_thermal_diffusivity_mm2_per_s": 0.44, "isochoric_heat_capacity_MJ_per_m3_K": 2.26, "heat_carriers": {"median_free_path_nm": 3.0, "median_speed_km_per_s": 2.3, "median_lifetime_ps": 1.6, "percent_of_heat_capacity_that_carries_half_the_heat": 0.67}, "frequency_below_which_heat_is_carried_cm-1": {"50%": 51, "90%": 462}, "percent_of_heat_by_frequency_cm-1": {"0 to 100": 67, "100 to 200": 13, "200 to 300": 4, "300 to 400": 4, "400 to 500": 3, "500 to 600": 6, "over 600": 2}, "percent_of_heat_by_branch": {"1": 10, "2": 34, "3": 14, "4": 3, "5": 2, "6": 1, "7 to 75": 36}, "modes_that_carry_the_most_heat": [{"branch": 2, "at": "q = (1/3, 0, 0)", "equivalent_wavevectors": 2, "frequency_cm-1": 21, "speed_km_per_s": 3.2, "lifetime_ps": 25, "percent_of_heat": 7.9}, {"branch": 3, "at": "q = (1/3, 0, 0)", "equivalent_wavevectors": 2, "frequency_cm-1": 36, "speed_km_per_s": 5.3, "lifetime_ps": 7.0, "percent_of_heat": 5.7}, {"branch": 2, "at": "q = (0, 1/7, 0)", "equivalent_wavevectors": 2, "frequency_cm-1": 27, "speed_km_per_s": 3.0, "lifetime_ps": 11, "percent_of_heat": 4.7}, {"branch": 2, "at": "q = (1/3, 1/7, 0)", "equivalent_wavevectors": 4, "frequency_cm-1": 31, "speed_km_per_s": 2.7, "lifetime_ps": 6.5, "percent_of_heat": 3.3}, {"branch": 2, "at": "q = (1/3, 0, −1/5)", "equivalent_wavevectors": 2, "frequency_cm-1": 27, "speed_km_per_s": 2.8, "lifetime_ps": 7.3, "percent_of_heat": 2.7}, {"branch": 3, "at": "q = (0, 1/7, 0)", "equivalent_wavevectors": 2, "frequency_cm-1": 45, "speed_km_per_s": 5.0, "lifetime_ps": 2.1, "percent_of_heat": 2.5}, {"branch": 2, "at": "q = (0, 1/7, 1/5)", "equivalent_wavevectors": 4, "frequency_cm-1": 40, "speed_km_per_s": 2.9, "lifetime_ps": 3.5, "percent_of_heat": 2.2}, {"branch": 3, "at": "q = (1/3, 0, −1/5)", "equivalent_wavevectors": 2, "frequency_cm-1": 53, "speed_km_per_s": 4.4, "lifetime_ps": 2.1, "percent_of_heat": 2.0}], "heat_capacity_weighted_anharmonic_linewidth_percent_of_frequency": 6.1, "cubic_forces_at_classical_thermal_displacements_percent_of_harmonic": 16, "four_phonon_percent_of_heat_carrying_phonons_scattering": 23, "tunnelling_percent_of_conductivity": 52}, "structure": {"cell": {"a": 18.877, "b": 5.698, "c": 7.205, "beta": 110.23}, "sites": [["Sr", "4c", 0.0236, 0, 0.7987], ["Sr", "4c", 0.0908, 0.4817, 0.4563], ["Sr", "4c", 0.1654, 0.4992, 0.9897], ["Sr", "4c", 0.1849, 0.9949, 0.2896], ["Rh", "2a", 0, 0.501, 0], ["Si", "4c", 0.1737, 0.9726, 0.7063], ["O", "4c", 0.0386, 0.5042, 0.7549], ["O", "4c", 0.0775, 0.2596, 0.1345], ["O", "4c", 0.0773, 0.7383, 0.1336], ["O", "4c", 0.0908, 0.0212, 0.5383], ["O", "4c", 0.1742, 0.0292, 0.9283], ["O", "4c", 0.1965, 0.697, 0.6997], ["O", "4c", 0.2364, 0.1366, 0.6587]], "relaxed_in": "r²SCAN", "starting_structure": "a guess, made by putting other elements into another crystal's structure, and relaxing or resizing it with learned potentials"}, "ground_state": {"method": "r²SCAN", "program": "dft", "energy_above_hull_meV_per_atom": 1, "magnetic_order": "antiferromagnetic"}, "notes_on_the_results": {"notes": ["Those differ slightly, which adds to the error of any difference between the runs, and can by itself fail a check.", "The forces are those of the antiferromagnetic state that was calculated, at 0 K. Its spins then have less symmetry than the crystal, so the fit averages the force constants over their domains, and misses the harmonic forces by 1.5%. Heat that the spins carry is left out, and so is their scattering of phonons. That scattering would lower the lattice's part, above all where the spins are disordered. In our test at 300 K, MnF₂, MnO and MnTe, and NiO and Fe₂O₃ with a U, came out at 0.7 to 1.4 times their measured conductivities, but Cr₂O₃ at 3.4 times.", "The conductivity would be 20% higher without four-phonon scattering, and unchanged in the relaxation-time approximation.", "Our own correction for the longest sound waves, which phono3py's mesh samples poorly, gives 7% of the conductivity.", "The grains' walls are taken to scatter every phonon. The conductivity in grains includes 0.52 W/(m K) of tunnelling, which was calculated again with the walls' scattering added to the modes' widths. The values by axis within one grain include tunnelling.", "Tunnelling isn't calculated again for the mean values without four-phonon scattering and with one isotope of each element, but is held at 0.52 W/(m K).", "By the fitted force constants, the lowest optical mode at Γ is 47 cm⁻¹, with 46% of its kinetic energy on Sr (26% on Sr2 and 14% on Sr1) and 46% on O (26% on O7); and the lowest mode of the waves that double the cell, at the zone-boundary point q = (1, 0, 0), is 21 cm⁻¹, with 51% of its kinetic energy on Sr (21% on Sr1 and 17% on Sr2) and 36% on O (17% on O7). Under 40 cm⁻¹ the fit can be off by tens of cm⁻¹, and can hide a weak instability. A mode can be low because its atoms are heavy, so these shares needn't show which atom is held most loosely.", "At 300 K its phonons are strongly damped. Heat then also shifts their frequencies, which is left out, and can change the value by a third or more.", "In its harmonic spectrum, by frozen waves, a mode at Γ or on the zone's boundary is too soft, beside the calculation's noise, to be sure of its frequency or that it's real.", "The remaining notes are on the crystal's structure and ground state.", "Without a U, the gap in r²SCAN of a compound with moments on an open d shell can be several times too narrow.", "The ground state leaves out spin–orbit coupling, which is strong on Rh, and can change or remove the moments, and with them the order and any gap."]}, "run_times": {"this_property": ["Drawing of randomly displaced supercells: 10 s on 4 vCPUs (AMD EPYC).", "r²SCAN single point, 73 runs (spin-polarised): from 45 s (150 atoms, 3 k-points) to 18 min (250 atoms, 4 k-points) on 16 vCPUs, summing to 5.7 h.", "r²SCAN single point (200 atoms, 4 k-points, spin-polarised): 33 min on 16 vCPUs (Intel Xeon).", "PBEsol+U single point, 3 runs (50 atoms, spin-polarised): from 39 s (18 k-points) to 85 s (64 k-points) on 16 vCPUs (AMD EPYC), summing to 2.8 min.", "PBEsol+U search for the lowest filling of the orbitals (50 atoms, 6 k-points, spin-polarised, light settings): 4.9 min on 4 vCPUs (AMD EPYC).", "PBEsol+U relaxation (50 atoms, 36 k-points, spin-polarised, 6 steps): 1.9 min on 16 vCPUs (AMD EPYC).", "PBEsol+U single point with band energies, 2 runs (50 atoms, 64 k-points, spin-polarised): 3.6 min (bands at 60 k-points) and 6.0 min (bands at 110 k-points) on 16 vCPUs (AMD EPYC).", "PBEsol+U DFPT permittivity and Born charges with their ground state (50 atoms, 36 k-points, further k-points of its own for the field's response, spin-polarised): 9.9 min on 16 vCPUs (Intel Xeon).", "phono3py and FourPhonon, phonon Boltzmann transport with three-phonon scattering and randomly sampled four-phonon processes, after a fit of force constants to given forces (25 atoms, 210 three-phonon q-points): 22 min on 16 vCPUs (AMD EPYC).", "Together these used 113 vCPU-hours."]}}